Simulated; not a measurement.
{"formula": "Ba6Te3SCl2", "space_group": "C2/m", "property": "relaxed structure and formation energy", "method": {"name": "r²SCAN+rVV10", "program": "dft"}, "notes": ["A learned potential took the relaxation's first steps, and DFT finished it. No distortion of lower symmetry was looked for, except any that an order of spins or orbitals brings, so the crystal may be unstable against one.", "The values with spin–orbit coupling rest on a further run, with no atom moved. All the others leave it out.", "The hull is built from a list of measured and predicted phases of these elements, in the same method. Most of those were relaxed by a learned potential and then loosely by DFT, which in a few left the potential's cell as it was.", "The states at the Fermi level are averaged over about 0.1 eV.", "A label such as Ba1 counts that element's sites, in the structure's order.", "Our list of phases has no other structure of this formula, so none was compared."], "structure": {"cell": {"a": 8.248, "b": 14.278, "c": 8.035, "beta": 109.94}, "sites": [["Ba", "4i", 0.2563, 0, 0.7368], ["Ba", "8j", 0.2394, 0.3387, 0.7336], ["Te", "2a", 0, 0, 0], ["Te", "4g", 0, 0.3295, 0], ["S", "2d", 0, 0.5, 0.5], ["Cl", "4h", 0, 0.1658, 0.5]], "relaxed_in": "r²SCAN+rVV10", "before_relaxation": {"source": "a calculated one from the Alexandria database", "space_group": "C2/m", "cell": {"a": 8.348, "b": 14.435, "c": 8.167, "beta": 109.85}, "sites": [["Ba", "4i", 0.2595, 0, 0.7397], ["Ba", "8j", 0.2391, 0.3396, 0.7365], ["Te", "2a", 0, 0, 0], ["Te", "4g", 0, 0.3291, 0], ["S", "2d", 0, 0.5, 0.5], ["Cl", "4h", 0, 0.1658, 0.5]]}}, "values": {"formation_energy_eV_per_atom": -2.195, "energy_above_hull_meV_per_atom": 31, "cohesive_energy_eV_per_atom": 4.41, "band_gap_eV": 0.0, "states_at_fermi_level_per_eV_per_atom": 0.37, "unenhanced_sommerfeld_coefficient_mJ_per_K2_per_mol_of_atoms": 0.88, "density_g_per_cm3": 4.89, "volume_Å3_per_atom": 37.06, "magnetic_order": "none", "formation_energy_with_spin_orbit_eV_per_atom": -2.192, "band_gap_with_spin_orbit_eV": 0.0, "states_at_fermi_level_with_spin_orbit_per_eV_per_atom": 0.37, "dimensions_of_bonding": 3, "is_polar": false, "nearest_neighbours_Å": {"Ba–S": 3.19, "Ba–Cl": 3.3, "Ba–Te": 3.37}, "neighbours": {"Ba1": "1 S at 3.20 Å, 2 Cl at 3.31 Å and 3 Te (2 at 3.40 and 1 at 3.46 Å) [BaSCl₂Te₃ octahedron, angles 87 to 94°]", "Ba2": "1 S at 3.19 Å, 2 Cl at 3.30 and 3.31 Å and 3 Te (2 at 3.37 and 1 at 3.44 Å) [BaSCl₂Te₃ octahedron, angles 87 to 94°]", "Te1": "6 Ba (4 at 3.37 and 2 at 3.46 Å)", "Te2": "6 Ba (2 at 3.37, 2 at 3.40 and 2 at 3.44 Å)", "S": "6 Ba (4 at 3.19 and 2 at 3.20 Å)", "Cl": "6 Ba (2 at 3.30 and 4 at 3.31 Å)"}, "lowest_mixture_of_other_formulas": [{"formula": "BaTe", "space_group": "Fm-3m", "share_of_atoms": 0.5, "formation_energy_eV_per_atom": -2.114, "structure_is_from": "the Materials Project"}, {"formula": "BaCl2", "space_group": "Pnma", "share_of_atoms": 0.225, "formation_energy_eV_per_atom": -3.03, "structure_is_from": "the Materials Project"}, {"formula": "Ba6S5Cl", "space_group": "C2/m", "share_of_atoms": 0.2, "formation_energy_eV_per_atom": -2.439, "structure_is_from": "Alexandria"}, {"formula": "Ba", "share_of_atoms": 0.075}], "energy_above_that_mixture_meV_per_atom": 31}, "notes_on_the_results": {"notes": ["Through its 3 Te, 1 S and 2 Cl, each Ba shares edges with 12 Ba, and corners with 6 Ba (Ba–S/Cl/Te–Ba 176 to 180°).", "The formation energy is relative to bcc Ba, trigonal Te, orthorhombic S₈ and Cl₂ molecules.", "No moments survive from a start with parallel spins."], "on_the_method": {"known_error": "On compounds with a large volume per atom in our tests, it missed measured formation enthalpies by 0.06 eV per atom and volumes by 1.7% on average. Its competing phases and elements may have used any of our builds. Put on one zero, their energies agreed within 0.13 meV per atom in nine of ten, but about one magnetic run in fifty ended in another state."}}, "run_times": {"relaxation_and_ground_state": ["The learned potential PET-MAD, first guess at the structure, which DFT may not use (12 atoms): 13 s on 4 vCPUs (Intel Xeon).", "r²SCAN+rVV10 single point (12 atoms, 3×3×3 k-mesh, spin-polarised): 30 s on 4 vCPUs (Intel Xeon).", "r²SCAN+rVV10 single point, 2 runs (12 atoms, 80 k-points, light settings): 7 s and 16 s (spin-polarised) on 16 vCPUs (Intel Xeon).", "r²SCAN+rVV10 relaxation, 2 runs (12 atoms): 18 s (6×6×6 k-mesh, 2 steps) and 19 s (100 k-points, 5 steps) on 16 vCPUs (Intel Xeon).", "r²SCAN+rVV10 single point with band energies (12 atoms, 5×5×5 k-mesh, bands at 150 k-points): 25 s on 16 vCPUs (Intel Xeon).", "r²SCAN+rVV10 single point with density of states (12 atoms, 36 k-points, 288-point k-mesh for the density of states): 21 s on 16 vCPUs (Intel Xeon).", "r²SCAN+rVV10+SOC single point with density of states (12 atoms, 36 k-points, 288-point k-mesh for the density of states): 75 s on 16 vCPUs (Intel Xeon).", "Together these used 51 vCPU-minutes."]}}